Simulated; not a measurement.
{"formula": "BaSiO3", "space_group": "P2_12_12_1", "property": "point defect", "of": {"defect": "P on Si's site"}, "method": {"name": "HSE06 supercell at one k-point, with the atoms relaxed from where r²SCAN left them after a search in PBEsol, and corrected for its size, with r²SCAN's changes of energy in a larger supercell of 160 atoms", "program": "VASP 6.6.1, with our DFT code for the band gap and the permittivities, and pydefect 0.10.1 for the correction", "known_error": "Twenty donors' levels were 0.13 eV from measured ones on average, but the eight deeper than 0.1 eV were 0.3 off and the worst 1.2; those tests had no larger supercell and no relaxation in the hybrid."}, "notes": ["Charges from +1 to −1 were calculated, in a supercell of 80 atoms whose images lie 10.8 Å apart. There, at one mean-value k-point, away from Γ, VASP relaxed 16 defect structures with PBEsol, and then, with r²SCAN, the best at each charge that the defect held. A relaxation stops, often at its first step in the second functional, once it is predicted to gain under 4 meV more in the first or 8 meV in the second, and that gain is counted. One that runs out of steps may have up to 50 meV left. The size correction (after Kumagai and Oba) uses a static permittivity of 10.3 to 16.2 by axis.", "Only the nearest neighbours are listed, so longer bonds may be left out.", "The remaining notes are on the crystal's structure and ground state.", "A real form can lie above another if it is made at high pressure or temperature. DFT can also misrank two forms, as r²SCAN puts rutile above anatase, and hcp Co above bcc.", "The gap in r²SCAN is typically 20 to 30% too narrow, by our tests."], "caution": "Some of these results are doubtful; see the notes after them.", "structure": {"cell": {"a": 4.589, "b": 5.618, "c": 12.475}, "sites": [["Ba", "4a", 0.229, 0.1867, 0.1426], ["Si", "4a", 0.1759, 0.8004, 0.9266], ["O", "4a", 0.1771, 0.2794, 0.5434], ["O", "4a", 0.2408, 0.0762, 0.904], ["O", "4a", 0.2436, 0.6141, 0.8329]], "relaxed_in": "r²SCAN", "starting_structure": "a calculated one from the Materials Project"}, "values": {"host_band_gap_eV": 6.39, "stable_charges": [1, -1], "transition_levels": [{"charges": "+1/-1", "above_valence_band_eV": 5.02, "below_conduction_band_eV": 1.37}]}, "ground_state": {"method": "r²SCAN", "program": "our DFT code", "energy_above_hull_meV_per_atom": 15, "magnetic_order": "none"}, "notes_on_the_results": {"notes": ["VASP then relaxed the perfect cell and four of the defect's structures in HSE06, on the same lattice. The perfect cell's atoms moved by up to 0.02 Å, which gained 0.02 eV, and the defect's structures were given the same moves beforehand. The valence-band top is the perfect cell's highest level, moved by r²SCAN's step from its k-point to the true top. The gap of 6.39 eV is HSE06's by our DFT code on r²SCAN's structure, plus the 0.01 eV by which relaxing widened it at the cell's k-point.", "With r²SCAN, VASP also relaxed the states that are stable or nearly so in a larger supercell, of 160 atoms whose images lie 14.5 Å apart, and corrected them likewise. That changed their energies by −0.02 eV at +1, +0.02 eV at 0 and +0.08 eV at −1. HSE06 wasn't run in that cell, and its energies at those charges are given the same changes.", "As the Fermi level rises through the gap, the defect's charge goes from +1 to −1. (+1/−1) lies 5.02 eV above the valence-band top and 1.37 eV below the conduction-band bottom. It takes more than one electron at once (negative U), and there the charge 0 lies 1.19 eV higher.", "Counting from the valence-band top, the study from r²SCAN's energies, in HSE06's gap of 6.38 eV on r²SCAN's structure, has (+1/−1) at 4.94 eV.", "At a charge of +1, it has 4 O at 1.50 to 1.57 Å, where Si had 4 O at 1.60 to 1.66 Å. At a charge of −1, it has 3 O at 1.57 to 1.70 Å, where Si had 4 O at 1.60 to 1.66 Å (of which 1 O is now 2.87 Å away), and lies 0.4 Å off the site, and 2 O atoms have moved 1.0 to 1.1 Å off their sites.", "The defect's own relaxation in HSE06 gained 0.03 eV at +1, 0.02 eV at 0 and 0.03 eV at −1.", "HSE06 often makes so wide a gap too narrow, by a few tenths of an eV or, in the widest, by over 2 eV, so levels may lie further from one edge or both than is given, and one just inside the true gap may be missed.", "The remaining notes are on the crystal's structure and ground state.", "The crystal lies 15 meV per atom above another structure of this formula, one from the Materials Project in space group C2/c."]}, "run_times": {"this_property": ["Our DFT code, r²SCAN single point (20 atoms, 32 k-points): 8 s on 4 vCPUs (AMD EPYC 9R45).", "Our DFT code, HSE06 single point with band energies (20 atoms, 18 k-points, bands at 7 k-points): 71 s on 16 vCPUs (AMD EPYC 9R45).", "Our DFT code, r²SCAN single point with band energies (20 atoms, 64 k-points, bands at 4 k-points): 16 s on 4 vCPUs (Intel Xeon 6975P-C).", "Our DFT code, r²SCAN DFPT Γ-point phonons, permittivity and Born charges with their ground state (20 atoms, 32 k-points, further k-points of its own for the field's response): 47 s on 16 vCPUs (AMD EPYC).", "pydefect, finite-size charge corrections, 30 runs: 2 to 3 s each on 4 vCPUs, summing to 63 s.", "Its runs, timed or not, include those on the perfect crystal, and the semilocal search for the defect's structures."]}}